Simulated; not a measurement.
{"formula": "K5H4Cl", "space_group": "R-3m", "property": "Bader charges", "method": {"name": "r²SCAN, with Bader's analysis of the density", "program": "our DFT code", "known_error": "In our tests on over 100 crystals, our DFT code's and VASP's mean charges of an element differed by 0.01 e in the median, and by about 0.3 e at most, in perchlorates, where our DFT code's match a calculation with all the electrons."}, "notes": ["A Bader charge is not an oxidation state: in a salt it's usually smaller, and in an alloy it also counts how the atoms share the space.", "Our own script averages the atoms' charges, and gives any maximum of the density on a bond between two like atoms of a non-metal or metalloid to those atoms.", "The remaining notes are on the crystal's structure and ground state.", "The gap in r²SCAN is typically 20 to 30% too narrow, by our tests."], "values": {"mean_charges_e": {"K": 0.8, "H": -0.79, "Cl": -0.85}, "mean_basin_volumes_Å3": {"K": 23.9, "H": 22.3, "Cl": 36.6}}, "structure": {"cell": {"a": 4.107, "c": 50.393}, "sites": [["K", "3a", 0, 0, 0], ["K", "6c", 0, 0, 0.2055], ["K", "6c", 0, 0, 0.3972], ["H", "6c", 0, 0, 0.0958], ["H", "6c", 0, 0, 0.3014], ["Cl", "3b", 0, 0, 0.5]], "relaxed_in": "r²SCAN", "starting_structure": "a calculated one from the Alexandria database"}, "ground_state": {"method": "r²SCAN", "program": "our DFT code", "energy_above_hull_meV_per_atom": 10, "magnetic_order": "none"}, "run_times": {"this_property": ["Our DFT code, r²SCAN single point with Bader charges (10 atoms, 196 k-points): 8 s on 4 vCPUs (Intel Xeon)."]}}